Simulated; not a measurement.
{"formula": "Ag3NbTe4", "space_group": "P-43m", "property": "second-order optical susceptibility", "method": {"name": "r²SCAN perturbation theory to third order, for the electrons at low frequency with the ions held, on the structure from r²SCAN+rVV10", "program": "The DFT code, with our own scripts for the figures over directions", "known_error": "In our tests on CdTe, ZnGeP₂, GaAs and ZnO, whose gaps in r²SCAN are under 1.5 eV, the largest entries were 1.2, 1.2, 1.35 and 3.2 times those measured with infrared light (ZnO's by Zu et al., arXiv:2304.14532), and a smaller entry was far rougher."}, "notes": ["The response has local fields but no excitons, and keeps r²SCAN's own gap, which is about 1.2 eV on its k-mesh, though a mesh can miss the band edges.", "d is half of χ⁽²⁾, in Voigt's notation with x, y and z along a, b and c. Symmetry, and Kleinman's at low frequency, gives the entries that aren't listed, and all change sign in the inverted crystal.", "A powder's d is Kurtz and Perry's root mean square over orientations, which ignores phase matching. The largest d is a size, without its sign.", "A direction in square brackets is a lattice vector's.", "The values leave out spin–orbit coupling.", "The remaining notes are on the crystal's structure and ground state.", "r²SCAN+rVV10 puts Cu's and Ag's filled d levels too high, so such a compound's gap is typically 0.6 to 1.1 eV too narrow, and can close."], "structure": {"cell": {"a": 6.336}, "sites": [["Ag", "3c", 0, 0.5, 0.5], ["Nb", "1b", 0.5, 0.5, 0.5], ["Te", "4e", 0.2533, 0.2533, 0.2533]], "relaxed_in": "r²SCAN+rVV10", "starting_structure": "a calculated one, made by putting other elements into a structure from the Materials Project or the Crystallography Open Database and relaxing it with the learned potential PET-OMat"}, "values": {"powder_d_pm_per_V": 9.2, "largest_d_with_pump_and_harmonic_polarised_alike_pm_per_V": 12.6, "light_polarised_for_that_d": "along [111]", "d_pm_per_V": {"d14": -10.9}, "refractive_index": 2.686, "miller_ratio_pm_per_V": 0.038}, "ground_state": {"method": "r²SCAN+rVV10", "program": "dft", "energy_above_hull_meV_per_atom": 9, "magnetic_order": "none"}, "notes_on_the_results": {"notes": ["Miller's ratio is the powder's d over the cube of the mean linear susceptibility. The run bounds its own numerical error at 0.01 pm/V in an entry of d."]}, "run_times": {"this_property": ["r²SCAN DFPT Raman tensors and χ⁽²⁾ with their ground state (8 atoms, 4×4×4 k-mesh, further k-points of its own for the field's response): 83 s on 16 vCPUs (Intel Xeon)."]}}